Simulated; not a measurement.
{"formula": "BaPdZnSb2", "space_group": "P4/nmm", "property": "plasma frequency and Fermi velocity", "method": {"name": "r²SCAN+rVV10", "program": "The DFT code and BoltzTraP2 26.3.1", "known_error": "In our tests on 28 metals, its plasma frequencies missed the measured ones by 13% in the median and were mostly too high, most of all in the magnets Fe and FeSn, at 1.7 and 2.6 times the measured."}, "notes": ["The sums over the Fermi surface are at 300 K, without spin–orbit coupling. The plasma frequency is Drude's, unscreened. All electrons are taken to have one mean free path λ, which isn't calculated. Correlations that make electrons heavier are left out."], "caution": "Some of these results are doubtful; see the notes after them.", "structure": {"origin_choice": 2, "cell": {"a": 4.784, "c": 10.863}, "sites": [["Ba", "2c", 0.25, 0.25, 0.2527], ["Pd", "2c", 0.25, 0.25, 0.6191], ["Zn", "2a", 0.75, 0.25, 0], ["Sb", "2b", 0.75, 0.25, 0.5], ["Sb", "2c", 0.25, 0.25, 0.8698]], "relaxed_in": "r²SCAN+rVV10", "starting_structure": "a calculated one from the Open Quantum Materials Database"}, "values": {"plasma_frequency_eV": 2.9, "rms_fermi_velocity_1e5_m_per_s": 5.37, "resistivity_times_mean_free_path_1e-16_ohm_m2": 35.3, "lowest_plasma_frequency_eV": 1.98, "highest_plasma_frequency_eV": 3.26, "resistivity_times_mean_free_path_along_best_axis_1e-16_ohm_m2": 29.8, "resistivity_times_mean_free_path_along_worst_axis_1e-16_ohm_m2": 55.8}, "ground_state": {"method": "r²SCAN+rVV10", "program": "dft", "energy_above_hull_meV_per_atom": 14, "magnetic_order": "none"}, "notes_on_the_results": {"notes": ["The plasma frequency is 3.26 eV in the ab plane and 1.98 along c, with a root mean square of 2.90. On their own k-mesh, these sums have 0.28 states per eV and atom at the Fermi level.", "The resistivity times λ is 29.8 × 10⁻¹⁶ Ω m² in the ab plane and 55.8 along c, with a harmonic mean of 35.3.", "A check of the slopes at some points suggests that the interpolation makes the plasma frequency about 5% too low."]}, "run_times": {"this_property": ["r²SCAN+rVV10 single point with band energies, 21 runs (10 atoms, 192 k-points): from 8 s (bands at 40 k-points) to 50 s (bands at 1,402 k-points) on 16 vCPUs (AMD EPYC), summing to 11 min.", "BoltzTraP2, band interpolation and Boltzmann transport, 5 runs (10 atoms): from 3 s (4 bands, 40 irreducible k-points) to 14 s (7 bands, 1,365 irreducible k-points) on 4 vCPUs (AMD EPYC), summing to 30 s.", "BoltzTraP2, band interpolation and Boltzmann transport, 2 runs (10 atoms, 7 bands): 68 s (3,654 irreducible k-points) and 8.2 min (9,814 irreducible k-points) on 32 vCPUs (AMD EPYC).", "Together these used 7.9 vCPU-hours."]}}